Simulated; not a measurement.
{"formula": "Y2Ru", "space_group": "I4/mmm", "property": "Bader charges", "method": {"name": "r²SCAN+rVV10, with Bader's analysis of the density", "program": "our DFT code", "known_error": "In our tests on over 100 crystals, our DFT code's and VASP's mean charges of an element differed by 0.01 e in the median, and by about 0.3 e at most, in perchlorates, where our DFT code's match a calculation with all the electrons."}, "notes": ["A Bader charge is not an oxidation state: in a salt it's usually smaller, and in an alloy it also counts how the atoms share the space.", "Our own script averages the atoms' charges, and gives any maximum of the density on a bond between two like atoms of a non-metal or metalloid to those atoms.", "Electrons between the atoms, as in an electride, count as an atom's unless the density has a maximum there."], "values": {"mean_charges_e": {"Y": 1.18, "Ru": -2.35}, "mean_basin_volumes_Å3": {"Y": 21.2, "Ru": 32.4}}, "structure": {"cell": {"a": 3.394, "c": 12.976}, "sites": [["Y", "4e", 0, 0, 0.3737], ["Ru", "2a", 0, 0, 0]], "relaxed_in": "r²SCAN+rVV10", "starting_structure": "a calculated one from the Alexandria database"}, "ground_state": {"method": "r²SCAN+rVV10", "program": "our DFT code", "energy_above_hull_meV_per_atom": 1, "magnetic_order": "none"}, "run_times": {"this_property": ["Our DFT code, r²SCAN+rVV10 single point with Bader charges (3 atoms, 3,087 k-points): 21 s on 4 vCPUs (Intel Xeon)."]}}